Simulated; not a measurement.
{"formula": "Nb3GaSi", "space_group": "Cmmm", "property": "electric field gradients and quadrupole couplings", "method": {"name": "r²SCAN", "program": "dft", "known_error": "In our tests on 74 crystals, 83 quadrupole couplings of various elements lay typically 10% from the measured ones, and within 25% four times in five, though small ones can be far off."}, "notes": ["The gradients are for atoms at rest. Vzz is the tensor's principal value of largest size. A coupling is the size of eQVzz/h, for the isotope's tabulated quadrupole moment Q (Stone, IAEA, INDC(NDS)-0833, 2021). A site's number counts its element's sites in the structure's order."], "caution": "Some of these results are doubtful; see the notes after them.", "structure": {"cell": {"a": 9.596, "b": 9.717, "c": 3.495}, "sites": [["Nb", "4e", 0.25, 0.25, 0], ["Nb", "4h", 0.1668, 0, 0.5], ["Nb", "4j", 0, 0.3179, 0.5], ["Ga", "4g", 0.3731, 0, 0], ["Si", "4i", 0, 0.1248, 0]], "relaxed_in": "r²SCAN", "starting_structure": "a calculated one, made by putting other elements into a structure from the Materials Project or the Crystallography Open Database and relaxing it with the learned potential PET-OMat"}, "values": {"sites": {"Nb1": {"Vzz_1e21_V_per_m2": 2.73, "asymmetry": 0.02, "isotope": "93Nb", "quadrupole_coupling_size_MHz": 21.1, "highest_NQR_line_MHz": 3.52}, "Nb2": {"Vzz_1e21_V_per_m2": -1.91, "asymmetry": 0.24, "isotope": "93Nb", "quadrupole_coupling_size_MHz": 14.8, "highest_NQR_line_MHz": 2.45}, "Nb3": {"Vzz_1e21_V_per_m2": 2.87, "asymmetry": 0.43, "isotope": "93Nb", "quadrupole_coupling_size_MHz": 22.2, "highest_NQR_line_MHz": 3.65}, "Ga": {"Vzz_1e21_V_per_m2": -3.68, "asymmetry": 0.44, "Vzz_axis": "along b", "isotope": "69Ga", "quadrupole_coupling_size_MHz": 15.2, "highest_NQR_line_MHz": 7.84}, "Si": {"Vzz_1e21_V_per_m2": 1.26, "asymmetry": 0.78}}}, "ground_state": {"method": "r²SCAN", "program": "dft", "energy_above_hull_meV_per_atom": 2, "magnetic_order": "none"}, "notes_on_the_results": {"notes": ["By Löwdin's projections, Ga's p orbital along the axis of Vzz holds 0.89 electrons, and the two across it 0.79 each on average. These counts move charge from anions to cations, so they compare only between sites with like neighbours, and to about 0.03 electron. In our tests an imbalance of under 0.2 electron followed the gradient poorly.", "At Nb1, Nb2, Nb3 and Si, a coarser mesh of k-points may change the gradient by up to a quarter, or by 0.04 × 10²¹ V/m² where it is small."]}, "run_times": {"this_property": ["r²SCAN single point with electric field gradients, 2 runs (10 atoms): 13 s (1,200 k-points) and 21 s (2,304 k-points) on 16 vCPUs (AMD EPYC).", "r²SCAN single point (10 atoms, 528 k-points): 28 s on 4 vCPUs (AMD EPYC).", "Together these used 11 vCPU-minutes."]}}